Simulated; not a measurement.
{"formula": "Dy3CuSnS7", "space_group": "P6_3", "property": "dielectric response", "method": {"name": "r²SCAN perturbation theory, at 0 K", "program": "our DFT code", "known_error": "In our tests against measurements, in r²SCAN, electronic permittivities over 5, in transition metals' compounds, were typically 16% too high (12 crystals), and static ones under 20 in those compounds were 13% off (10, mostly measured at room temperature), but no tested crystal had 4f in the core without being an oxide."}, "notes": ["Our six compounds of Cu had electronic permittivities 15 to 38% too high.", "The indices and the reflectance, at normal incidence, hold well below the gap and above the vibrations, and the polarisability is by Clausius and Mossotti's relation. A single permittivity is a mean over directions, and the single index and the reflectance follow from the mean electronic permittivity. The principal indices are listed lowest first, and the birefringence is their spread.", "Tensors have x along a and y in the plane of a and b, and a Born tensor is that of the atom at its site's listed position, with a row for each direction of the field. An element's sites are numbered in the structure's order.", "The listed frequencies are harmonic, at Γ and transverse, with each degenerate set given once. Stability away from Γ wasn't calculated.", "The static permittivity is for a cell that keeps its shape, so it leaves out any part from a piezoelectric strain.", "The values leave out spin–orbit coupling.", "The remaining notes are on the crystal's structure and ground state.", "Dy is calculated as trivalent, with its 4f electrons held in the core, so their moment and levels are left out. Its PAW file is pslibrary's, regenerated with an added f projector that was set by agreement with VASP.", "r²SCAN puts Cu's and Ag's filled d levels too high, so such a compound's gap is typically 0.6 to 1.1 eV too narrow, and can close.", "The ground state's values with spin–orbit coupling are our DFT code's without it, plus the changes that VASP finds in r²SCAN, since our DFT code can't add it with our PAW files that hold 4f electrons in the core."], "caution": "Some of these results are doubtful; see the notes after them.", "values": {"static_permittivity": 15.3, "electronic_permittivity": 7.14, "ionic_permittivity": 8.19, "refractive_index": 2.67, "principal_refractive_indices": [2.66, 2.677, 2.677], "birefringence": 0.017, "reflectance_below_the_gap": 0.207, "electronic_polarisability_Å3_per_formula_unit": 40.9, "static_permittivity_tensor": [[15.7, 0, 0], [0, 15.7, 0], [0, 0, 14.6]], "electronic_permittivity_tensor": [[7.17, 0, 0], [0, 7.17, 0], [0, 0, 7.08]], "born_charges_e": [{"site": "Dy", "mean": 4.04, "tensor": [[3.48, -0.08, 0.19], [0.03, 4.87, 0.39], [0.08, -0.26, 3.77]]}, {"site": "Cu", "mean": 0.24, "tensor": [[0.26, -0.04, 0], [0.04, 0.26, 0], [0, 0, 0.2]]}, {"site": "Sn", "mean": 3.41, "tensor": [[3.3, 0.1, 0], [-0.1, 3.3, 0], [0, 0, 3.62]]}, {"site": "S1", "mean": -2.26, "tensor": [[-2.15, -0.05, 0], [0.05, -2.15, 0], [0, 0, -2.48]]}, {"site": "S2", "mean": -2.22, "tensor": [[-2.38, 0.16, 0.11], [0.18, -2.3, -0.09], [0.43, 0, -1.97]]}, {"site": "S3", "mean": -2.28, "tensor": [[-2.88, -0.03, 0.11], [-0.15, -1.73, -0.36], [0.1, -0.22, -2.24]]}], "infrared_active_frequencies_cm-1": [35, 72, 72, 87, 100, 117, 118, 143, 181, 194, 196, 203, 208, 213, 228, 243, 282, 325, 332, 349, 363, 390], "permittivity_that_each_adds": [0.02, 0.1, 0.26, 0.28, 0.28, 1.17, 0.18, 0.21, 0.0, 0.35, 1.62, 1.78, 0.04, 0.77, 0.69, 0.05, 0.15, 0.04, 0.02, 0.01, 0.12, 0.07], "other_optical_frequencies_cm-1": [58, 63, 73, 78, 83, 91, 96, 111, 121, 147, 172, 186, 211, 216, 227, 235, 246, 267, 269, 318, 331, 355, 369, 387], "highest_polar_longitudinal_frequency_cm-1": 398}, "structure": {"cell": {"a": 9.712, "c": 6.245}, "sites": [["Dy", "6c", 0.1532, 0.3602, 0], ["Cu", "2a", 0, 0, 0.1158], ["Sn", "2b", "1/3", "2/3", 0.4348], ["S", "2b", "1/3", "2/3", 0.8162], ["S", "6c", 0.0825, 0.5607, 0.2544], ["S", "6c", 0.1165, 0.2613, 0.5823]], "relaxed_in": "r²SCAN", "starting_structure": "a calculated one from the Materials Project"}, "ground_state": {"method": "r²SCAN", "program": "our DFT code", "energy_above_hull_meV_per_atom": 11, "magnetic_order_without_4f_moments": "none"}, "notes_on_the_results": {"notes": ["The k-mesh may be coarse for the vibrations. It wasn't refined further, since a small error in their forces would change the static permittivity by under 4%.", "Of the 8.19 that the ions add to the mean permittivity, 1.78 comes from the vibration at 203 cm⁻¹ (kinetic energy 89% S), 1.62 from that at 196 cm⁻¹ (76% S and 16% Dy) and 1.17 from that at 117 cm⁻¹ (39% Dy, 37% Cu and 24% S). The lowest vibration that adds 0.1 or more is at 72 cm⁻¹ (89% Cu), and adds 0.26. The polar vibrations' mean frequency, weighted by what each adds and taken over inverse squares, is 148 cm⁻¹.", "The lowest optical vibration's kinetic energy is 87% Dy and 12% S, and the highest one's 82% S and 18% Sn."]}, "run_times": {"this_property": ["Our DFT code, r²SCAN DFPT Γ-point phonons, permittivity and Born charges with their ground state (24 atoms, 45 k-points, 288-point k-mesh for the field's response in a reduced basis): 52 min on 16 vCPUs (Intel Xeon)."]}}